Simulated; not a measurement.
{"material": "amorphous Nb₀.₇Hf₀.₃O₂.₀₁N₀.₂₂ on GaN", "family": "amorphous insulators on GaN and silicon carbide", "design": {"channel": "GaN", "host": "Nb", "guest": "Hf", "share": 0.3, "nitrogen": 0.1}, "what": "one periodic stack of amorphous Nb₀.₇Hf₀.₃O₂.₀₁N₀.₂₂ and GaN(0001), with two interfaces", "formula": "Ga120Hf10Nb23H18N129O73", "method": "Quenched from the melt with the learned potential PET-MAD, and partly relaxed in r²SCAN with the channel's inner planes held. The barriers use this stack's line-up, HSE06 edges for the channel, and dielectric-dependent PBE0 edges for the vibrating glass. The channel is two mirrored halves, whose backs are capped with hydrogen and face each other across a gap.", "check_against_measurements": {"summary": "Barriers for holes were compared with 18 photoemission values from three groups, mostly of simple oxides on GaN. A change of insulator within one group's values was 0.63 eV off, against 1.03 eV for predicting no change, but among the metal oxides alone it was hardly better than predicting no change. Barriers for electrons failed the same check (1.6 eV off, no better than no change), and oxynitrides, the interface's own dipole and the other properties are unchecked.", "properties": {"barrier for holes": {"bar": "missed, with an error in a change of 0.63 eV, where 0.5 was allowed and predicting no change gives 1.03", "least_change_taken_as_resolved": "0.65 eV"}}, "failed": {"barrier for electrons": "an error in a change of 1.63 eV, against a bar of 0.50 and 1.60 for predicting no change"}}, "known_limit": "Against 12 measured cases on GaN and SiC, ten of this method's conduction edges were within about 0.8 eV, as often high as low. MgO's was about 3 eV too low, and that of an oxide of Al and Ti 1.5 eV too high. So a change in the barrier for electrons between insulators was no better than predicting none.", "caveats": ["By our own rule, a cell is partly crystallised if its cations' strongest Bragg peak is over half a perfect crystal's. Glassy ones have 0.15 to 0.4 of it, and some lie between.", "The hybrid's gaps of these glasses can miss those of real films by about 2 eV either way. Silica's is 9.9 eV against a measured 8.9 (Afanas'ev and Stesmans, 2000), and MgO's barriers on GaN are 2.3 eV for holes and 0.1 for electrons, against a measured 1.2 and 2.8 (Supardan and colleagues, 2019)."], "quench_ps": 13.8, "partly_crystallised": false, "strongest_bragg_peak_of_the_cations": 0.259, "barriers_ev": {"electrons": 0.879, "holes": 0.407}, "r2scan_gap_at_one_k_point_ev": 2.068, "largest_force_left_ev_angstrom": 0.089, "structure_from_learned_potential": {"lattice_angstrom": [[9.567, 5.524, 0.0], [-9.567, 5.524, 0.0], [0.0, 0.0, 49.079]], "sites_fractional": [["Ga", 0.0011, 0.5037, 0.5723], ["Ga", 0.1718, 0.8374, 0.5701], ["Ga", 0.0039, 0.0072, 0.569], ["Ga", 0.174, 0.3383, 0.5711], ["Ga", 0.3347, 0.6726, 0.57], ["Ga", 0.3361, 0.1724, 0.5731], ["Ga", 0.5009, 0.5042, 0.5715], ["Ga", 0.6682, 0.8467, 0.5713], ["Ga", 0.5028, 0.0053, 0.5725], ["Ga", 0.6658, 0.3362, 0.5736], ["Ga", 0.8343, 0.6707, 0.572], ["Ga", 0.8382, 0.1708, 0.5698], ["N", 0.1658, 0.6693, 0.5582], ["N", 0.3361, 0.0056, 0.5588], ["N", 0.1718, 0.1719, 0.5582], ["N", 0.3367, 0.5069, 0.5583], ["N", 0.4994, 0.8392, 0.5576], ["N", 0.5019, 0.3387, 0.5587], ["N", 0.6687, 0.6754, 0.5604], ["N", 0.8382, 0.0048, 0.5571], ["N", 0.6691, 0.1708, 0.5593], ["N", 0.8325, 0.5029, 0.5598], ["N", 0.0027, 0.8362, 0.5585], ["N", 0.006, 0.3391, 0.5582], ["Ga", 0.1661, 0.6665, 0.5185], ["Ga", 0.3342, 0.0013, 0.519], ["Ga", 0.1683, 0.1678, 0.5186], ["Ga", 0.3338, 0.5008, 0.5186], ["Ga", 0.5, 0.8346, 0.5184], ["Ga", 0.5003, 0.3336, 0.5192], ["Ga", 0.6669, 0.668, 0.5194], ["Ga", 0.8337, 0.0005, 0.518], ["Ga", 0.6664, 0.1671, 0.5192], ["Ga", 0.8329, 0.4997, 0.5195], ["Ga", 0.0003, 0.8332, 0.5186], ["Ga", 0.0012, 0.3344, 0.5188], ["N", 0.0, 0.5, 0.5057], ["N", 0.1667, 0.8333, 0.5057], ["N", 0.0, 0.0, 0.5057], ["N", 0.1667, 0.3333, 0.5057], ["N", 0.3333, 0.6667, 0.5057], ["N", 0.3333, 0.1667, 0.5057], ["N", 0.5, 0.5, 0.5057], ["N", 0.6667, 0.8333, 0.5057], ["N", 0.5, 0.0, 0.5057], ["N", 0.6667, 0.3333, 0.5057], ["N", 0.8333, 0.6667, 0.5057], ["N", 0.8333, 0.1667, 0.5057], ["Ga", 0.0, 0.5, 0.4658], ["Ga", 0.1667, 0.8333, 0.4658], ["Ga", 0.0, 0.0, 0.4658], ["Ga", 0.1667, 0.3333, 0.4658], ["Ga", 0.3333, 0.6667, 0.4658], ["Ga", 0.3333, 0.1667, 0.4658], ["Ga", 0.5, 0.5, 0.4658], ["Ga", 0.6667, 0.8333, 0.4658], ["Ga", 0.5, 0.0, 0.4658], ["Ga", 0.6667, 0.3333, 0.4658], ["Ga", 0.8333, 0.6667, 0.4658], ["Ga", 0.8333, 0.1667, 0.4658], ["N", 0.1667, 0.6667, 0.4528], ["N", 0.3333, 1.0, 0.4528], ["N", 0.1667, 0.1667, 0.4528], ["N", 0.3333, 0.5, 0.4528], ["N", 0.5, 0.8333, 0.4528], ["N", 0.5, 0.3333, 0.4528], ["N", 0.6667, 0.6667, 0.4528], ["N", 0.8333, 1.0, 0.4528], ["N", 0.6667, 0.1667, 0.4528], ["N", 0.8333, 0.5, 0.4528], ["N", 0.0, 0.8333, 0.4528], ["N", 1.0, 0.3333, 0.4528], ["Ga", 0.1667, 0.6667, 0.4129], ["Ga", 0.3333, 1.0, 0.4129], ["Ga", 0.1667, 0.1667, 0.4129], ["Ga", 0.3333, 0.5, 0.4129], ["Ga", 0.5, 0.8333, 0.4129], ["Ga", 0.5, 0.3333, 0.4129], ["Ga", 0.6667, 0.6667, 0.4129], ["Ga", 0.8333, 1.0, 0.4129], ["Ga", 0.6667, 0.1667, 0.4129], ["Ga", 0.8333, 0.5, 0.4129], ["Ga", 0.0, 0.8333, 0.4129], ["Ga", 1.0, 0.3333, 0.4129], ["N", 0.0, 0.5, 0.3999], ["N", 0.1667, 0.8333, 0.3999], ["N", 0.0, 0.0, 0.3999], ["N", 0.1667, 0.3333, 0.3999], ["N", 0.3333, 0.6667, 0.3999], ["N", 0.3333, 0.1667, 0.3999], ["N", 0.5, 0.5, 0.3999], ["N", 0.6667, 0.8333, 0.3999], ["N", 0.5, 0.0, 0.3999], ["N", 0.6667, 0.3333, 0.3999], ["N", 0.8333, 0.6667, 0.3999], ["N", 0.8333, 0.1667, 0.3999], ["Ga", 0.0, 0.5, 0.36], ["Ga", 0.1667, 0.8333, 0.36], ["Ga", 0.0, 0.0, 0.36], ["Ga", 0.1667, 0.3333, 0.36], ["Ga", 0.3333, 0.6667, 0.36], ["Ga", 0.3333, 0.1667, 0.36], ["Ga", 0.5, 0.5, 0.36], ["Ga", 0.6667, 0.8333, 0.36], ["Ga", 0.5, 0.0, 0.36], ["Ga", 0.6667, 0.3333, 0.36], ["Ga", 0.8333, 0.6667, 0.36], ["Ga", 0.8333, 0.1667, 0.36], ["N", 0.1667, 0.6667, 0.347], ["N", 0.3333, 1.0, 0.347], ["N", 0.1667, 0.1667, 0.347], ["N", 0.3333, 0.5, 0.347], ["N", 0.5, 0.8333, 0.347], ["N", 0.5, 0.3333, 0.347], ["N", 0.6667, 0.6667, 0.347], ["N", 0.8333, 1.0, 0.347], ["N", 0.6667, 0.1667, 0.347], ["N", 0.8333, 0.5, 0.347], ["N", 0.0, 0.8333, 0.347], ["N", 1.0, 0.3333, 0.347], ["H", 0.3333, 1.0, 0.3262], ["H", 0.1667, 0.1667, 0.3262], ["H", 0.3333, 0.5, 0.3262], ["H", 0.5, 0.8333, 0.3262], ["H", 0.6667, 0.6667, 0.3262], ["H", 0.6667, 0.1667, 0.3262], ["H", 0.8333, 0.5, 0.3262], ["H", 0.0, 0.8333, 0.3262], ["H", 1.0, 0.3333, 0.3262], ["Ga", 0.9973, 0.501, 0.0029], ["Ga", 0.1617, 0.8307, 0.0007], ["Ga", 1.0, 0.9972, 0.998], ["Ga", 0.1633, 0.3345, 0.0005], ["Ga", 0.3271, 0.6627, 0.9999], ["Ga", 0.3307, 0.1699, 0.0007], ["Ga", 0.496, 0.503, 0.9962], ["Ga", 0.6681, 0.83, 0.9978], ["Ga", 0.4982, 0.999, 0.0067], ["Ga", 0.6636, 0.3356, 0.0009], ["Ga", 0.8337, 0.6691, 0.9989], ["Ga", 0.8345, 0.1638, 0.0007], ["N", 0.1653, 0.6672, 0.0139], ["N", 0.3315, 0.0009, 0.0128], ["N", 0.1626, 0.1665, 0.0126], ["N", 0.332, 0.4993, 0.0132], ["N", 0.4995, 0.8314, 0.0116], ["N", 0.4975, 0.3372, 0.0124], ["N", 0.6635, 0.6636, 0.0121], ["N", 0.8317, 0.9959, 0.0122], ["N", 0.6665, 0.1672, 0.0127], ["N", 0.8292, 0.501, 0.0133], ["N", 0.9978, 0.8327, 0.0138], ["N", 0.9967, 0.3324, 0.0142], ["Ga", 0.167, 0.6669, 0.0533], ["Ga", 0.3312, 0.0001, 0.0536], ["Ga", 0.1651, 0.1663, 0.0526], ["Ga", 0.3339, 0.4993, 0.0526], ["Ga", 0.5005, 0.8308, 0.053], ["Ga", 0.4996, 0.3352, 0.0524], ["Ga", 0.6659, 0.6653, 0.0519], ["Ga", 0.8335, 0.9985, 0.0522], ["Ga", 0.6688, 0.1686, 0.0536], ["Ga", 0.8328, 0.5012, 0.0531], ["Ga", 0.9988, 0.8331, 0.0529], ["Ga", 0.0004, 0.3332, 0.0535], ["N", 0.0, 0.5, 0.066], ["N", 0.1667, 0.8333, 0.066], ["N", 0.0, 0.0, 0.066], ["N", 0.1667, 0.3333, 0.066], ["N", 0.3333, 0.6667, 0.066], ["N", 0.3333, 0.1667, 0.066], ["N", 0.5, 0.5, 0.066], ["N", 0.6667, 0.8333, 0.066], ["N", 0.5, 0.0, 0.066], ["N", 0.6667, 0.3333, 0.066], ["N", 0.8333, 0.6667, 0.066], ["N", 0.8333, 0.1667, 0.066], ["Ga", 0.0, 0.5, 0.1058], ["Ga", 0.1667, 0.8333, 0.1058], ["Ga", 0.0, 0.0, 0.1058], ["Ga", 0.1667, 0.3333, 0.1058], ["Ga", 0.3333, 0.6667, 0.1058], ["Ga", 0.3333, 0.1667, 0.1058], ["Ga", 0.5, 0.5, 0.1058], ["Ga", 0.6667, 0.8333, 0.1058], ["Ga", 0.5, 0.0, 0.1058], ["Ga", 0.6667, 0.3333, 0.1058], ["Ga", 0.8333, 0.6667, 0.1058], ["Ga", 0.8333, 0.1667, 0.1058], ["N", 0.1667, 0.6667, 0.1189], ["N", 0.3333, 1.0, 0.1189], ["N", 0.1667, 0.1667, 0.1189], ["N", 0.3333, 0.5, 0.1189], ["N", 0.5, 0.8333, 0.1189], ["N", 0.5, 0.3333, 0.1189], ["N", 0.6667, 0.6667, 0.1189], ["N", 0.8333, 1.0, 0.1189], ["N", 0.6667, 0.1667, 0.1189], ["N", 0.8333, 0.5, 0.1189], ["N", 0.0, 0.8333, 0.1189], ["N", 1.0, 0.3333, 0.1189], ["Ga", 0.1667, 0.6667, 0.1588], ["Ga", 0.3333, 1.0, 0.1588], ["Ga", 0.1667, 0.1667, 0.1588], ["Ga", 0.3333, 0.5, 0.1588], ["Ga", 0.5, 0.8333, 0.1588], ["Ga", 0.5, 0.3333, 0.1588], ["Ga", 0.6667, 0.6667, 0.1588], ["Ga", 0.8333, 1.0, 0.1588], ["Ga", 0.6667, 0.1667, 0.1588], ["Ga", 0.8333, 0.5, 0.1588], ["Ga", 0.0, 0.8333, 0.1588], ["Ga", 1.0, 0.3333, 0.1588], ["N", 0.0, 0.5, 0.1718], ["N", 0.1667, 0.8333, 0.1718], ["N", 0.0, 0.0, 0.1718], ["N", 0.1667, 0.3333, 0.1718], ["N", 0.3333, 0.6667, 0.1718], ["N", 0.3333, 0.1667, 0.1718], ["N", 0.5, 0.5, 0.1718], ["N", 0.6667, 0.8333, 0.1718], ["N", 0.5, 0.0, 0.1718], ["N", 0.6667, 0.3333, 0.1718], ["N", 0.8333, 0.6667, 0.1718], ["N", 0.8333, 0.1667, 0.1718], ["Ga", 0.0, 0.5, 0.2117], ["Ga", 0.1667, 0.8333, 0.2117], ["Ga", 0.0, 0.0, 0.2117], ["Ga", 0.1667, 0.3333, 0.2117], ["Ga", 0.3333, 0.6667, 0.2117], ["Ga", 0.3333, 0.1667, 0.2117], ["Ga", 0.5, 0.5, 0.2117], ["Ga", 0.6667, 0.8333, 0.2117], ["Ga", 0.5, 0.0, 0.2117], ["Ga", 0.6667, 0.3333, 0.2117], ["Ga", 0.8333, 0.6667, 0.2117], ["Ga", 0.8333, 0.1667, 0.2117], ["N", 0.1667, 0.6667, 0.2247], ["N", 0.3333, 1.0, 0.2247], ["N", 0.1667, 0.1667, 0.2247], ["N", 0.3333, 0.5, 0.2247], ["N", 0.5, 0.8333, 0.2247], ["N", 0.5, 0.3333, 0.2247], ["N", 0.6667, 0.6667, 0.2247], ["N", 0.8333, 1.0, 0.2247], ["N", 0.6667, 0.1667, 0.2247], ["N", 0.8333, 0.5, 0.2247], ["N", 0.0, 0.8333, 0.2247], ["N", 1.0, 0.3333, 0.2247], ["H", 0.3333, 1.0, 0.2455], ["H", 0.1667, 0.1667, 0.2455], ["H", 0.3333, 0.5, 0.2455], ["H", 0.5, 0.8333, 0.2455], ["H", 0.6667, 0.6667, 0.2455], ["H", 0.6667, 0.1667, 0.2455], ["H", 0.8333, 0.5, 0.2455], ["H", 0.0, 0.8333, 0.2455], ["H", 1.0, 0.3333, 0.2455], ["O", 0.1669, 0.0066, 0.9157], ["O", 0.6058, 0.9806, 0.8093], ["O", 0.8619, 0.7019, 0.6101], ["O", 0.2953, 0.4273, 0.6993], ["Nb", 0.6993, 0.6983, 0.9352], ["O", 0.0367, 0.8885, 0.6616], ["O", 0.8575, 0.6604, 0.7292], ["O", 0.6241, 0.6288, 0.7593], ["Nb", 0.961, 0.3404, 0.9447], ["Nb", 0.9826, 0.5859, 0.7219], ["Nb", 0.0326, 0.8428, 0.9386], ["O", 0.5455, 0.3837, 0.7311], ["O", 0.6364, 0.2231, 0.713], ["Hf", 0.3763, 0.3025, 0.7081], ["Nb", 0.2718, 0.5893, 0.828], ["O", 0.9804, 0.4822, 0.8708], ["N", 0.9667, 0.2328, 0.7178], ["N", 0.11, 0.401, 0.821], ["Nb", 0.3543, 0.8395, 0.6326], ["O", 0.1111, 0.7694, 0.7068], ["O", 0.774, 0.9458, 0.654], ["O", 0.8439, 0.6866, 0.9612], ["O", 0.9205, 0.9402, 0.7312], ["O", 0.3656, 0.4775, 0.7948], ["Nb", 0.7278, 0.0538, 0.6339], ["O", 0.5059, 0.1047, 0.7695], ["O", 0.0205, 0.9789, 0.9617], ["O", 0.4313, 0.6024, 0.8477], ["O", 0.3325, 0.6393, 0.9093], ["O", 0.2831, 0.3283, 0.9173], ["O", 0.0975, 0.4316, 0.9171], ["O", 0.683, 0.7335, 0.6998], ["Nb", 0.286, 0.6018, 0.6847], ["O", 0.191, 0.345, 0.609], ["O", 0.9021, 0.2302, 0.6572], ["N", 0.5366, 0.3367, 0.7843], ["O", 0.475, 0.018, 0.6108], ["N", 0.4784, 0.5226, 0.9573], ["N", 0.1496, 0.5428, 0.7139], ["Nb", 0.6131, 0.8486, 0.684], ["O", 0.4579, 0.6039, 0.6589], ["O", 0.2375, 0.713, 0.6602], ["Hf", 0.1739, 0.2992, 0.793], ["Hf", 0.1265, 0.6026, 0.8956], ["N", 0.4373, 0.7589, 0.7004], ["O", 0.8616, 0.816, 0.9176], ["O", 0.9983, 0.1417, 0.7737], ["Nb", 0.1965, 0.9349, 0.6849], ["O", 0.119, 0.6416, 0.81], ["O", 0.5911, 0.6928, 0.9029], ["O", 0.4815, 0.5019, 0.6091], ["Nb", 0.1467, 0.3784, 0.729], ["O", 0.8585, 0.4371, 0.7524], ["O", 0.7455, 0.1437, 0.7567], ["Nb", 0.6615, 0.3442, 0.9266], ["O", 0.1513, 0.3565, 0.9628], ["O", 0.3832, 0.8377, 0.7551], ["O", 0.1139, 0.419, 0.7659], ["O", 0.8592, 0.1713, 0.9633], ["Nb", 0.4041, 0.1454, 0.8002], ["O", 0.7014, 0.8916, 0.7538], ["Hf", 0.8941, 0.3267, 0.8453], ["Nb", 0.762, 0.7576, 0.7339], ["O", 0.0826, 0.6594, 0.7595], ["O", 0.3413, 0.7133, 0.6069], ["O", 0.2004, 0.4511, 0.6535], ["O", 0.5231, 0.8843, 0.6507], ["O", 0.6684, 0.9325, 0.6036], ["O", 0.6478, 0.321, 0.9633], ["O", 0.4818, 0.2157, 0.9126], ["Nb", 0.63, 0.0559, 0.8457], ["O", 0.8358, 0.3691, 0.8104], ["O", 0.0103, 0.496, 0.6093], ["O", 0.4227, 0.3239, 0.6608], ["O", 0.6389, 0.317, 0.6102], ["N", 0.2892, 0.3291, 0.7471], ["O", 0.8695, 0.1876, 0.6072], ["Nb", 0.8773, 0.0814, 0.745], ["O", 0.4741, 0.1075, 0.8297], ["O", 0.1698, 0.8411, 0.6099], ["O", 0.8139, 0.3164, 0.9194], ["O", 0.9713, 0.4803, 0.9654], ["Hf", 0.6493, 0.2858, 0.7505], ["O", 0.8879, 0.4494, 0.6961], ["Nb", 0.2427, 0.782, 0.7809], ["O", 0.3669, 0.7314, 0.8017], ["Hf", 0.0328, 0.3566, 0.6283], ["O", 0.691, 0.5159, 0.9194], ["O", 0.0617, 0.7174, 0.9135], ["O", 0.6975, 0.2368, 0.8606], ["Hf", 0.7889, 0.2291, 0.6908], ["O", 0.2569, 0.6735, 0.8613], ["Nb", 0.3051, 0.1817, 0.9269], ["Nb", 0.016, 0.8563, 0.6239], ["O", 0.0121, 0.0005, 0.6072], ["O", 0.3362, 0.9932, 0.6565], ["Hf", 0.577, 0.961, 0.7708], ["O", 0.6501, 0.1573, 0.6558], ["N", 0.5481, 0.9045, 0.871], ["O", 0.2608, 0.1894, 0.807], ["O", 0.3321, 0.1773, 0.9634], ["Hf", 0.9922, 0.4768, 0.7864], ["Nb", 0.3167, 0.5067, 0.9415], ["Nb", 0.4733, 0.4465, 0.7676], ["O", 0.3425, 0.1795, 0.6102], ["Hf", 0.4898, 0.1934, 0.6343], ["O", 0.1478, 0.8221, 0.9639], ["Nb", 0.3698, 0.4411, 0.6393], ["Nb", 0.4682, 0.7171, 0.8795], ["N", 0.2525, 0.0928, 0.7038], ["O", 0.7085, 0.0164, 0.7025], ["O", 0.3042, 0.6404, 0.9632], ["O", 0.824, 0.1188, 0.843], ["O", 0.6755, 0.8113, 0.9605], ["O", 0.2537, 0.9474, 0.7903]]}, "structure_after_r2scan": {"lattice_angstrom": [[9.567, 5.524, 0.0], [-9.567, 5.524, 0.0], [0.0, 0.0, 49.079]], "sites_fractional": [["Ga", 0.9997, 0.4993, 0.573], ["Ga", 0.1702, 0.834, 0.5704], ["Ga", 0.0026, 0.0038, 0.5696], ["Ga", 0.1718, 0.3342, 0.5715], ["Ga", 0.3329, 0.6688, 0.5703], ["Ga", 0.3348, 0.1684, 0.5731], ["Ga", 0.4989, 0.5004, 0.5722], ["Ga", 0.6666, 0.8428, 0.5713], ["Ga", 0.5007, 0.0009, 0.5728], ["Ga", 0.664, 0.3322, 0.5741], ["Ga", 0.8327, 0.6672, 0.5721], ["Ga", 0.8362, 0.1667, 0.5702], ["N", 0.164, 0.6655, 0.5584], ["N", 0.3348, 0.0019, 0.5587], ["N", 0.1703, 0.1685, 0.5583], ["N", 0.335, 0.5032, 0.5586], ["N", 0.4976, 0.8355, 0.5577], ["N", 0.5008, 0.3359, 0.559], ["N", 0.6666, 0.6714, 0.5605], ["N", 0.837, 0.0015, 0.5573], ["N", 0.6674, 0.167, 0.5595], ["N", 0.8314, 0.4994, 0.5602], ["N", 0.0013, 0.8332, 0.5586], ["N", 0.0042, 0.3353, 0.5585], ["Ga", 0.1658, 0.666, 0.5187], ["Ga", 0.334, 0.0008, 0.5191], ["Ga", 0.168, 0.1674, 0.5187], ["Ga", 0.3336, 0.5003, 0.5188], ["Ga", 0.4996, 0.8343, 0.5185], ["Ga", 0.5002, 0.3334, 0.5194], ["Ga", 0.6665, 0.6673, 0.5195], ["Ga", 0.8338, 0.0003, 0.5181], ["Ga", 0.6662, 0.1667, 0.5194], ["Ga", 0.8327, 0.4992, 0.5197], ["Ga", 0.0002, 0.833, 0.5187], ["Ga", 0.001, 0.334, 0.519], ["N", 0.0, 0.5, 0.5057], ["N", 0.1667, 0.8333, 0.5057], ["N", 0.0, 0.0, 0.5057], ["N", 0.1667, 0.3333, 0.5057], ["N", 0.3333, 0.6667, 0.5057], ["N", 0.3333, 0.1667, 0.5057], ["N", 0.5, 0.5, 0.5057], ["N", 0.6667, 0.8333, 0.5057], ["N", 0.5, 0.0, 0.5057], ["N", 0.6667, 0.3333, 0.5057], ["N", 0.8333, 0.6667, 0.5057], ["N", 0.8333, 0.1667, 0.5057], ["Ga", 0.0, 0.5, 0.4658], ["Ga", 0.1667, 0.8333, 0.4658], ["Ga", 0.0, 0.0, 0.4658], ["Ga", 0.1667, 0.3333, 0.4658], ["Ga", 0.3333, 0.6667, 0.4658], ["Ga", 0.3333, 0.1667, 0.4658], ["Ga", 0.5, 0.5, 0.4658], ["Ga", 0.6667, 0.8333, 0.4658], ["Ga", 0.5, 0.0, 0.4658], ["Ga", 0.6667, 0.3333, 0.4658], ["Ga", 0.8333, 0.6667, 0.4658], ["Ga", 0.8333, 0.1667, 0.4658], ["N", 0.1667, 0.6667, 0.4528], ["N", 0.3333, 1.0, 0.4528], ["N", 0.1667, 0.1667, 0.4528], ["N", 0.3333, 0.5, 0.4528], ["N", 0.5, 0.8333, 0.4528], ["N", 0.5, 0.3333, 0.4528], ["N", 0.6667, 0.6667, 0.4528], ["N", 0.8333, 1.0, 0.4528], ["N", 0.6667, 0.1667, 0.4528], ["N", 0.8333, 0.5, 0.4528], ["N", 0.0, 0.8333, 0.4528], ["N", 1.0, 0.3333, 0.4528], ["Ga", 0.1667, 0.6667, 0.4129], ["Ga", 0.3333, 1.0, 0.4129], ["Ga", 0.1667, 0.1667, 0.4129], ["Ga", 0.3333, 0.5, 0.4129], ["Ga", 0.5, 0.8333, 0.4129], ["Ga", 0.5, 0.3333, 0.4129], ["Ga", 0.6667, 0.6667, 0.4129], ["Ga", 0.8333, 1.0, 0.4129], ["Ga", 0.6667, 0.1667, 0.4129], ["Ga", 0.8333, 0.5, 0.4129], ["Ga", 0.0, 0.8333, 0.4129], ["Ga", 1.0, 0.3333, 0.4129], ["N", 0.0, 0.5, 0.3999], ["N", 0.1667, 0.8333, 0.3999], ["N", 0.0, 0.0, 0.3999], ["N", 0.1667, 0.3333, 0.3999], ["N", 0.3333, 0.6667, 0.3999], ["N", 0.3333, 0.1667, 0.3999], ["N", 0.5, 0.5, 0.3999], ["N", 0.6667, 0.8333, 0.3999], ["N", 0.5, 0.0, 0.3999], ["N", 0.6667, 0.3333, 0.3999], ["N", 0.8333, 0.6667, 0.3999], ["N", 0.8333, 0.1667, 0.3999], ["Ga", 0.0, 0.5, 0.36], ["Ga", 0.1667, 0.8333, 0.36], ["Ga", 0.0, 0.0, 0.36], ["Ga", 0.1667, 0.3333, 0.36], ["Ga", 0.3333, 0.6667, 0.36], ["Ga", 0.3333, 0.1667, 0.36], ["Ga", 0.5, 0.5, 0.36], ["Ga", 0.6667, 0.8333, 0.36], ["Ga", 0.5, 0.0, 0.36], ["Ga", 0.6667, 0.3333, 0.36], ["Ga", 0.8333, 0.6667, 0.36], ["Ga", 0.8333, 0.1667, 0.36], ["N", 0.1667, 0.6667, 0.347], ["N", 0.3333, 1.0, 0.347], ["N", 0.1667, 0.1667, 0.347], ["N", 0.3333, 0.5, 0.347], ["N", 0.5, 0.8333, 0.347], ["N", 0.5, 0.3333, 0.347], ["N", 0.6667, 0.6667, 0.347], ["N", 0.8333, 1.0, 0.347], ["N", 0.6667, 0.1667, 0.347], ["N", 0.8333, 0.5, 0.347], ["N", 0.0, 0.8333, 0.347], ["N", 1.0, 0.3333, 0.347], ["H", 0.3333, 1.0, 0.3262], ["H", 0.1667, 0.1667, 0.3262], ["H", 0.3333, 0.5, 0.3262], ["H", 0.5, 0.8333, 0.3262], ["H", 0.6667, 0.6667, 0.3262], ["H", 0.6667, 0.1667, 0.3262], ["H", 0.8333, 0.5, 0.3262], ["H", 0.0, 0.8333, 0.3262], ["H", 1.0, 0.3333, 0.3262], ["Ga", 0.9983, 0.4998, 0.0025], ["Ga", 0.1626, 0.8293, 0.0004], ["Ga", 0.002, 0.9956, 0.9975], ["Ga", 0.1653, 0.3343, 0.0002], ["Ga", 0.3283, 0.6616, 0.9996], ["Ga", 0.3322, 0.169, 0.0004], ["Ga", 0.498, 0.5019, 0.9963], ["Ga", 0.6703, 0.829, 0.9973], ["Ga", 0.4997, 0.9987, 0.0061], ["Ga", 0.6651, 0.3341, 0.0005], ["Ga", 0.8355, 0.6681, 0.9987], ["Ga", 0.8373, 0.1633, 0.0005], ["N", 0.1665, 0.6659, 0.0138], ["N", 0.3326, 0.9999, 0.0128], ["N", 0.1641, 0.1659, 0.0124], ["N", 0.3336, 0.4988, 0.0132], ["N", 0.5013, 0.8308, 0.0114], ["N", 0.4992, 0.3357, 0.0124], ["N", 0.6657, 0.6633, 0.0121], ["N", 0.8338, 0.9949, 0.0121], ["N", 0.6687, 0.1662, 0.0127], ["N", 0.8305, 0.4996, 0.0132], ["N", 0.9992, 0.8315, 0.0138], ["N", 0.999, 0.3322, 0.0142], ["Ga", 0.1669, 0.6667, 0.0531], ["Ga", 0.3313, 1.0, 0.0534], ["Ga", 0.1651, 0.1662, 0.0523], ["Ga", 0.3339, 0.4992, 0.0525], ["Ga", 0.5007, 0.8307, 0.0528], ["Ga", 0.4997, 0.3351, 0.0523], ["Ga", 0.6663, 0.6654, 0.0518], ["Ga", 0.8338, 0.9983, 0.052], ["Ga", 0.6689, 0.1685, 0.0534], ["Ga", 0.833, 0.5012, 0.0529], ["Ga", 0.9989, 0.833, 0.0527], ["Ga", 0.0007, 0.3333, 0.0533], ["N", 0.0, 0.5, 0.066], ["N", 0.1667, 0.8333, 0.066], ["N", 0.0, 0.0, 0.066], ["N", 0.1667, 0.3333, 0.066], ["N", 0.3333, 0.6667, 0.066], ["N", 0.3333, 0.1667, 0.066], ["N", 0.5, 0.5, 0.066], ["N", 0.6667, 0.8333, 0.066], ["N", 0.5, 0.0, 0.066], ["N", 0.6667, 0.3333, 0.066], ["N", 0.8333, 0.6667, 0.066], ["N", 0.8333, 0.1667, 0.066], ["Ga", 0.0, 0.5, 0.1058], ["Ga", 0.1667, 0.8333, 0.1058], ["Ga", 0.0, 0.0, 0.1058], ["Ga", 0.1667, 0.3333, 0.1058], ["Ga", 0.3333, 0.6667, 0.1058], ["Ga", 0.3333, 0.1667, 0.1058], ["Ga", 0.5, 0.5, 0.1058], ["Ga", 0.6667, 0.8333, 0.1058], ["Ga", 0.5, 0.0, 0.1058], ["Ga", 0.6667, 0.3333, 0.1058], ["Ga", 0.8333, 0.6667, 0.1058], ["Ga", 0.8333, 0.1667, 0.1058], ["N", 0.1667, 0.6667, 0.1189], ["N", 0.3333, 1.0, 0.1189], ["N", 0.1667, 0.1667, 0.1189], ["N", 0.3333, 0.5, 0.1189], ["N", 0.5, 0.8333, 0.1189], ["N", 0.5, 0.3333, 0.1189], ["N", 0.6667, 0.6667, 0.1189], ["N", 0.8333, 1.0, 0.1189], ["N", 0.6667, 0.1667, 0.1189], ["N", 0.8333, 0.5, 0.1189], ["N", 0.0, 0.8333, 0.1189], ["N", 1.0, 0.3333, 0.1189], ["Ga", 0.1667, 0.6667, 0.1588], ["Ga", 0.3333, 1.0, 0.1588], ["Ga", 0.1667, 0.1667, 0.1588], ["Ga", 0.3333, 0.5, 0.1588], ["Ga", 0.5, 0.8333, 0.1588], ["Ga", 0.5, 0.3333, 0.1588], ["Ga", 0.6667, 0.6667, 0.1588], ["Ga", 0.8333, 1.0, 0.1588], ["Ga", 0.6667, 0.1667, 0.1588], ["Ga", 0.8333, 0.5, 0.1588], ["Ga", 0.0, 0.8333, 0.1588], ["Ga", 1.0, 0.3333, 0.1588], ["N", 0.0, 0.5, 0.1718], ["N", 0.1667, 0.8333, 0.1718], ["N", 0.0, 0.0, 0.1718], ["N", 0.1667, 0.3333, 0.1718], ["N", 0.3333, 0.6667, 0.1718], ["N", 0.3333, 0.1667, 0.1718], ["N", 0.5, 0.5, 0.1718], ["N", 0.6667, 0.8333, 0.1718], ["N", 0.5, 0.0, 0.1718], ["N", 0.6667, 0.3333, 0.1718], ["N", 0.8333, 0.6667, 0.1718], ["N", 0.8333, 0.1667, 0.1718], ["Ga", 0.0, 0.5, 0.2117], ["Ga", 0.1667, 0.8333, 0.2117], ["Ga", 0.0, 0.0, 0.2117], ["Ga", 0.1667, 0.3333, 0.2117], ["Ga", 0.3333, 0.6667, 0.2117], ["Ga", 0.3333, 0.1667, 0.2117], ["Ga", 0.5, 0.5, 0.2117], ["Ga", 0.6667, 0.8333, 0.2117], ["Ga", 0.5, 0.0, 0.2117], ["Ga", 0.6667, 0.3333, 0.2117], ["Ga", 0.8333, 0.6667, 0.2117], ["Ga", 0.8333, 0.1667, 0.2117], ["N", 0.1667, 0.6667, 0.2247], ["N", 0.3333, 1.0, 0.2247], ["N", 0.1667, 0.1667, 0.2247], ["N", 0.3333, 0.5, 0.2247], ["N", 0.5, 0.8333, 0.2247], ["N", 0.5, 0.3333, 0.2247], ["N", 0.6667, 0.6667, 0.2247], ["N", 0.8333, 1.0, 0.2247], ["N", 0.6667, 0.1667, 0.2247], ["N", 0.8333, 0.5, 0.2247], ["N", 0.0, 0.8333, 0.2247], ["N", 1.0, 0.3333, 0.2247], ["H", 0.3333, 1.0, 0.2455], ["H", 0.1667, 0.1667, 0.2455], ["H", 0.3333, 0.5, 0.2455], ["H", 0.5, 0.8333, 0.2455], ["H", 0.6667, 0.6667, 0.2455], ["H", 0.6667, 0.1667, 0.2455], ["H", 0.8333, 0.5, 0.2455], ["H", 0.0, 0.8333, 0.2455], ["H", 1.0, 0.3333, 0.2455], ["O", 0.1708, 0.0033, 0.916], ["O", 0.6157, 0.9683, 0.8108], ["O", 0.8573, 0.6944, 0.6102], ["O", 0.2845, 0.4035, 0.6997], ["Nb", 0.7024, 0.6927, 0.9349], ["O", 0.035, 0.8742, 0.6618], ["O", 0.8434, 0.6318, 0.7302], ["O", 0.6145, 0.6024, 0.7604], ["Nb", 0.9687, 0.3398, 0.9446], ["Nb", 0.9715, 0.5641, 0.7219], ["Nb", 0.0369, 0.8371, 0.9379], ["O", 0.533, 0.3538, 0.7321], ["O", 0.628, 0.1953, 0.7143], ["Hf", 0.3647, 0.2776, 0.7091], ["Nb", 0.2845, 0.5703, 0.8248], ["O", 0.985, 0.4755, 0.8711], ["N", 0.955, 0.2089, 0.7193], ["N", 0.1168, 0.3829, 0.8227], ["Nb", 0.3521, 0.8294, 0.6332], ["O", 0.0953, 0.7425, 0.7062], ["O", 0.7681, 0.9255, 0.6537], ["O", 0.8464, 0.6797, 0.9613], ["O", 0.91, 0.914, 0.7334], ["O", 0.3558, 0.4586, 0.7948], ["Nb", 0.7258, 0.0394, 0.6346], ["O", 0.5002, 0.0796, 0.7725], ["O", 0.0227, 0.9711, 0.9617], ["O", 0.4495, 0.597, 0.8446], ["O", 0.338, 0.6319, 0.9084], ["O", 0.2872, 0.3257, 0.9176], ["O", 0.1032, 0.4322, 0.9169], ["O", 0.6736, 0.7097, 0.7009], ["Nb", 0.2791, 0.5853, 0.6858], ["O", 0.1852, 0.3343, 0.6094], ["O", 0.8974, 0.2097, 0.6577], ["N", 0.5295, 0.314, 0.7857], ["O", 0.4704, 0.0063, 0.6108], ["N", 0.4819, 0.519, 0.9577], ["N", 0.1431, 0.5216, 0.715], ["Nb", 0.6052, 0.8233, 0.6838], ["O", 0.4548, 0.591, 0.6602], ["O", 0.2376, 0.7083, 0.6619], ["Hf", 0.1656, 0.2737, 0.7938], ["Hf", 0.1366, 0.6001, 0.8941], ["N", 0.4319, 0.7419, 0.7012], ["O", 0.8663, 0.8085, 0.9173], ["O", 0.985, 0.1186, 0.7751], ["Nb", 0.1932, 0.9117, 0.6848], ["O", 0.131, 0.6192, 0.8085], ["O", 0.5895, 0.6776, 0.9036], ["O", 0.4776, 0.4914, 0.6098], ["Nb", 0.1379, 0.3544, 0.7294], ["O", 0.8491, 0.4081, 0.7528], ["O", 0.7298, 0.1114, 0.7581], ["Nb", 0.6668, 0.3379, 0.9265], ["O", 0.1562, 0.3563, 0.9627], ["O", 0.3719, 0.8263, 0.7531], ["O", 0.1078, 0.3953, 0.7667], ["O", 0.8662, 0.1713, 0.9636], ["Nb", 0.398, 0.1205, 0.8019], ["O", 0.6867, 0.8631, 0.7546], ["Hf", 0.8997, 0.3153, 0.8464], ["Nb", 0.7512, 0.7332, 0.7351], ["O", 0.0693, 0.6385, 0.7595], ["O", 0.3365, 0.702, 0.6074], ["O", 0.1963, 0.4407, 0.6538], ["O", 0.5188, 0.8706, 0.6514], ["O", 0.6627, 0.9202, 0.604], ["O", 0.6492, 0.3132, 0.9632], ["O", 0.4859, 0.2103, 0.9127], ["Nb", 0.6378, 0.0441, 0.8465], ["O", 0.8408, 0.3544, 0.8115], ["O", 0.0058, 0.4834, 0.6099], ["O", 0.4146, 0.3085, 0.6608], ["O", 0.6354, 0.3071, 0.6107], ["N", 0.2777, 0.3023, 0.7476], ["O", 0.866, 0.1762, 0.6074], ["Nb", 0.8647, 0.0565, 0.7461], ["O", 0.4715, 0.0868, 0.8314], ["O", 0.1649, 0.8319, 0.6098], ["O", 0.8191, 0.311, 0.9195], ["O", 0.9757, 0.4783, 0.9652], ["Hf", 0.6408, 0.2562, 0.7518], ["O", 0.8779, 0.426, 0.6962], ["Nb", 0.2365, 0.7646, 0.7795], ["O", 0.3789, 0.7289, 0.7982], ["Hf", 0.027, 0.3431, 0.6289], ["O", 0.6964, 0.5103, 0.9204], ["O", 0.0735, 0.7159, 0.913], ["O", 0.702, 0.2266, 0.8608], ["Hf", 0.7791, 0.2059, 0.6913], ["O", 0.2682, 0.6519, 0.8594], ["Nb", 0.3103, 0.1789, 0.9266], ["Nb", 0.0124, 0.8473, 0.6241], ["O", 0.0115, 0.9943, 0.6076], ["O", 0.3322, 0.9817, 0.6558], ["Hf", 0.5609, 0.9249, 0.7732], ["O", 0.6454, 0.142, 0.6559], ["N", 0.5535, 0.8898, 0.8719], ["O", 0.2571, 0.1706, 0.8082], ["O", 0.3339, 0.1736, 0.9632], ["Hf", 0.9883, 0.4571, 0.7856], ["Nb", 0.3244, 0.5071, 0.9409], ["Nb", 0.4659, 0.4196, 0.7679], ["O", 0.339, 0.1689, 0.61], ["Hf", 0.4843, 0.182, 0.6343], ["O", 0.1509, 0.8167, 0.9638], ["Nb", 0.3649, 0.4294, 0.6399], ["Nb", 0.472, 0.7015, 0.8776], ["N", 0.2478, 0.0669, 0.7044], ["O", 0.7028, 0.9925, 0.7021], ["O", 0.3086, 0.6376, 0.963], ["O", 0.8313, 0.107, 0.8454], ["O", 0.6802, 0.808, 0.9603], ["O", 0.2454, 0.9248, 0.7922]]}, "definitions": "The barrier for holes is the channel's valence edge less the insulator's, and that for electrons is the insulator's conduction edge less the channel's. By our own rule, the glass's valence edge passes over one filled level for every 20 anions, which in oxides usually puts it 0.2 to 0.7 eV under the highest, and with nitrogen can put it further. Its conduction edge passes over up to as many empty levels that are spread over fewer than ten atoms.", "run_times": ["r²SCAN and HSE06 on the channel's crystal (4 atoms): 11 s on 16 vCPUs (Intel Xeon).", "melt, quench and vibrations of the glass with PET-MAD, 6 runs (97 atoms): 1,223 to 1,701 s each on 4 vCPUs (AMD EPYC).", "r²SCAN relaxation of the glass in the DFT code, 6 runs (97 atoms): 277 to 909 s each on 16 vCPUs (Intel Xeon).", "levels of the glass in the DFT code, once with HSE06 and twice with dielectric-dependent PBE0, 6 runs (97 atoms): 410 to 1,026 s each on 16 vCPUs (AMD EPYC, Intel Xeon).", "melt and quench of the insulator on the channel with PET-MAD, 10 runs (283 atoms): 596 to 1,910 s each on 16 vCPUs (AMD EPYC, Intel Xeon).", "r²SCAN relaxation of the stack in the DFT code, 10 runs (373 atoms): 448 to 1,454 s each on 16 vCPUs (Intel Xeon)."]}